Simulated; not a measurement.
{"formula": "YBi(PO4)2", "space_group": "I-4m2", "property": "point defect", "of": {"defect": "V on Y's site"}, "method": {"name": "r²SCAN supercell at one k-point, searched from several starting structures in PBEsol, relaxed in VASP, given its energies by single points in our DFT code, corrected for its size, and set against HSE06's band edges", "program": "VASP 6.6.1 for the supercells' structures, with our DFT code for their energies, our DFT code for the band edges and the permittivity, and pydefect 0.10.1 for the correction", "known_error": "Twenty-nine levels of Ti to Cu, nearly all in tetrahedral semiconductors, were 0.2 eV from measured ones on average, but both in gaps of over 3.5 eV were 0.8 too high; formation energies were 0.5 eV off for Schottky and Frenkel pairs, nearly all in halides, and a like calculation of neutral oxygen vacancies was 0.8 eV off. All those tests but the oxygen vacancies' had VASP's energies for the supercells, and not our DFT code's. The cells weren't relaxed again in our DFT code, which would usually change the energies only slightly. A capture's relaxation and emission peak are more sensitive to that."}, "notes": ["Charges from +2 to −4 were calculated, in a supercell of 72 atoms whose images lie 9.9 Å apart. There, at one mean-value k-point, away from Γ, VASP relaxed 44 defect structures with PBEsol, and then, with r²SCAN, the best at each charge that the defect held. A relaxation stops, often at its first step in the second functional, once it is predicted to gain under 4 meV more in the first or 8 meV in the second, and that gain is counted. One that runs out of steps may have up to 50 meV left. The size correction (after Kumagai and Oba) uses a static permittivity of 13.4 to 16.6 by axis.", "The remaining notes are on the crystal's structure and ground state.", "With spin–orbit coupling a gap in r²SCAN is usually too narrow, so it needn't be nearer the real one than the gap without."], "caution": "Some of these results are doubtful; see the notes after them.", "values": {"host_band_gap_eV": 6.24, "stable_charges": [2, 1, 0, -1, -4], "further_charges_may_be_stable": true, "transition_levels": [{"charges": "+2/+1", "above_valence_band_eV": 0.15, "below_conduction_band_eV": 6.09}, {"charges": "+1/0", "above_valence_band_eV": 1.28, "below_conduction_band_eV": 4.96}, {"charges": "0/-1", "above_valence_band_eV": 2.98, "below_conduction_band_eV": 3.26}, {"charges": "-1/-4", "above_valence_band_eV": 5.54, "below_conduction_band_eV": 0.7}], "formation_energy_with_fermi_level_at_valence_band_top_eV": {"+2": 0.11, "+1": 0.26, "0": 1.54, "-1": 4.52, "-2": 10.37, "-3": 15.69, "-4": null}, "formation_energy_with_fermi_level_in_mid_gap_eV": 1.4, "growth_for_these_energies": {"favours_the_defect": "most", "chemical_potentials_from_elements_at_0_K_eV": {"V": -4.54, "Y": -9.05}, "in_equilibrium_with": ["the phases into which the crystal would decompose, in its place", "solid YPO₄ from the Materials Project", "solid VPO₄ from the Materials Project"]}, "unpaired_electrons": {"+2": 0, "+1": 1, "0": 2, "-1": 3, "-4": 2}, "capture_of_a_carrier": {"charge_before": 0, "captures": "electron", "zero_phonon_line_eV": 3.26, "relaxation_energy_eV": 1.35, "mean_phonon_energy_meV": 63, "huang_rhys_factor": 21.4, "classical_barrier_to_nonradiative_capture_eV": 0.67, "emission_peak_if_radiative_eV": 1.91, "emission_width_at_300_K_eV": 0.75}}, "structure": {"cell": {"a": 7.015, "c": 6.11}, "sites": [["Y", "2a", 0, 0, 0], ["Bi", "2c", 0, 0.5, 0.25], ["P", "2b", 0, 0, 0.5], ["P", "2d", 0, 0.5, 0.75], ["O", "8i", 0.1696, 0, 0.6606], ["O", "8i", 0.3247, 0, 0.0966]], "relaxed_in": "r²SCAN", "starting_structure": "a calculated one, made by putting other elements into a structure from the Materials Project or the Crystallography Open Database and relaxing it with the learned potential PET-OMat"}, "ground_state": {"method": "r²SCAN", "program": "our DFT code", "energy_above_hull_meV_per_atom": 22, "magnetic_order": "none"}, "notes_on_the_results": {"notes": ["Aligned by the mean electrostatic potential, HSE06's valence-band top lies 0.58 eV below r²SCAN's, and its conduction-band bottom 0.23 eV above r²SCAN's, whose gap is 5.43 eV with the supercell's settings. These values leave out spin–orbit coupling, which narrows the ground state's gap by 1.26 eV. Unless it is said below, a deep level stays put while those edges move, so its depth changes by that edge's shift.", "The formation energies and levels are from single points in our DFT code with r²SCAN, at the same k-point, on the structures that VASP relaxed: the perfect cell's and the defect's at charges of +2, +1, 0, −1, −2, −3 and −4. The elements' energies are our DFT code's too, as the chemical potentials are. The structures, the spins, the orbitals that decide which states count and the relaxation that follows a capture are VASP's. So are r²SCAN's own gap and band edges above, and the energy by which the perfect crystal traps a carrier, which therefore compares only roughly with the energies here.", "The level (−1/−4) takes more than one electron at once (negative U), and there the charge −2 lies 0.31 eV higher and −3 lies 0.09 eV higher.", "At a charge of +2, it has 8 O at 2.09 to 2.21 Å, where Y had 8 O at 2.35 to 2.39 Å. At a charge of +1, with one unpaired electron and 84% of the atoms' spin on one V, it has 8 O at 2.09 to 2.28 Å, where Y had 8 O at 2.35 to 2.39 Å. At a charge of 0, with two unpaired electrons and 95% of the atoms' spin on one V, it has 6 O at 2.07 to 2.36 Å, where Y had 8 O at 2.35 to 2.39 Å (of which 2 O are now 2.62 to 2.65 Å away), and lies 0.3 Å off the site. At a charge of −1, with three unpaired electrons and 98% of the atoms' spin on one V, it has 6 O at 2.13 to 2.51 Å, where Y had 8 O at 2.35 to 2.39 Å (of which 2 O are now 2.77 to 2.82 Å away), and lies 0.4 Å off the site. At a charge of −4, with two unpaired electrons and 80% of the atoms' spin on one V, it has 3 O at 2.04 to 2.18 Å, where Y had 8 O at 2.35 to 2.39 Å (of which 5 O are now 2.65 to 3.29 Å away), and lies 1.0 Å off the site, and one O atom has moved 0.8 Å off its site.", "These energies put the crystal 22 meV per atom above its competing phases of other formulas, which is within the functional's error, so it is taken as level with them, which narrows the chemical potentials' range or fixes them.", "At a charge of 0 the defect can capture an electron from the conduction-band bottom, which frees 3.26 eV. The atoms then move, by 3.7 amu^½ Å in mass-weighted distance, and give 1.35 eV to phonons, so the emission peaks at 1.91 eV. Of that relaxation, 0.46 eV is the correction for the cell's size, mostly for the ions' polarisation beyond it. The motion and its forces are only those within the cell. By the forces that set off that motion, the phonons' mean energy is 63 meV, and so the Huang–Rhys factor is 21. That makes the band 0.69 eV wide at half its height in the cold, and 0.75 eV at 300 K. The two states' parabolas cross 0.67 eV up, which is the classical barrier to capture without light. Any error in HSE06's gap passes into these energies. Stiff modes rule the phonons' mean energy, so the Huang–Rhys factor is a lower bound. This isn't the light of a transition within V's own d or f shells, which wasn't calculated. The electron is taken from its band's edge, though by this method it first traps itself in this crystal, by 0.95 eV, which would lower the zero-phonon line by as much. In our tests in GaN, this method's emission peaks were 0.15 to 0.9 eV too low.", "Where V has a partly filled d or f shell, its levels are less sure, since r²SCAN misplaces such a shell. That near the valence-band top, and at so high a charge, (+2/+1) may not lie in the gap at all, given the error of the correction for the cell's size.", "O₂ is taken as no richer than at 1000 K and 1 bar, and all else is at 0 K. With the Fermi level near enough to the conduction-band bottom its energy is below zero, so it would form until it had pushed the Fermi level back.", "The size correction reaches 1.5 eV, so the energy at a charge of −4 is less sure. The level (+2/+1) lies inside r²SCAN's own valence band, and would leave the gap if it moved with that edge to HSE06's. By this method, the last hole at a charge of +2 is bound hardly more deeply, if at all, than one that traps itself in the perfect crystal, which gains 0.34 eV with its self-interaction avoided. So it may belong or pass to the host, and that charge may not be stable. By this method, the last electron at a charge of −4 is bound hardly more deeply, if at all, than one that traps itself in the perfect crystal, which gains 0.95 eV with its self-interaction avoided. So it may belong or pass to the host, and that charge may not be stable. Only the nearest neighbours are listed, so longer bonds may be left out. In such a compound of Bi, HSE06's gap may be too wide as well as too narrow, and the levels' depths err with it. The edges' error also passes into the formation energies of charged states, and of those with a shallow or localised carrier.", "At one or more charges, the potentials at the distant atoms, on which the correction for the supercell's size is aligned, disagree among themselves. So that correction is unusually uncertain there, and the values that it's likeliest to spoil aren't given.", "The remaining notes are on the crystal's structure and ground state.", "Without spin–orbit coupling, a wide gap in r²SCAN of an oxide of Bi is typically within about 10% of the measured edge of absorption."]}, "run_times": {"this_property": ["Our DFT code, r²SCAN single point, 9 runs: from 8 s (12 atoms, 4×4×4 k-mesh) to 75 s (72 atoms, 1 k-point, spin-polarised, charged cell) on 4 vCPUs, summing to 7.5 min.", "Our DFT code, HSE06 single point with band energies (12 atoms, 32 k-points, bands at 2 k-points): 12 s on 16 vCPUs (AMD EPYC).", "Our DFT code, r²SCAN single point with band energies (12 atoms, 5×5×5 k-mesh, bands at 4 k-points): 9 s on 4 vCPUs (Intel Xeon).", "Our DFT code, r²SCAN DFPT Γ-point phonons, permittivity and Born charges with their ground state (12 atoms, 4×4×4 k-mesh, further k-points of its own for the field's response): 21 s on 16 vCPUs (AMD EPYC).", "pydefect, finite-size charge corrections, 47 runs: 1 to 3 s each on 4 vCPUs, summing to 89 s.", "Its runs, timed or not, include those on the perfect crystal, and any on an element, but not those behind its hull of competing phases."]}}